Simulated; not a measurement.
{"formula": "Ti5As3N", "space_group": "P6_3/mcm", "property": "Bader charges", "method": {"name": "r²SCAN, with Bader's analysis of the density", "program": "our DFT code", "known_error": "In our tests on over 100 crystals, our DFT code's and VASP's mean charges of an element differed by 0.01 e in the median, and by about 0.3 e at most, in perchlorates, where our DFT code's match a calculation with all the electrons."}, "notes": ["Sites are numbered by element in the order of the structure's list, and are given only where an element's atoms differ by 0.05 e or more.", "A Bader charge is not an oxidation state: in a salt it's usually smaller, and in an alloy it also counts how the atoms share the space.", "Our own script averages the atoms' charges, and gives any maximum of the density on a bond between two like atoms of a non-metal or metalloid to those atoms.", "Electrons between the atoms, as in an electride, count as an atom's unless the density has a maximum there."], "structure": {"cell": {"a": 7.392, "c": 5.349}, "sites": [["Ti", "4d", "1/3", "2/3", 0], ["Ti", "6g", 0.2252, 0, 0.25], ["As", "6g", 0.596, 0, 0.25], ["N", "2b", 0, 0, 0]], "relaxed_in": "r²SCAN", "starting_structure": "a calculated one from the Alexandria database"}, "values": {"mean_charges_e": {"Ti": 1.33, "As": -1.63, "N": -1.75}, "charges_of_unlike_sites_e": {"Ti1": 1.14, "Ti2": 1.46}, "mean_basin_volumes_Å3": {"Ti": 10.1, "As": 21.8, "N": 11.0}}, "ground_state": {"method": "r²SCAN", "program": "our DFT code", "energy_above_hull_meV_per_atom": 41, "magnetic_order": "none"}, "run_times": {"this_property": ["Our DFT code, r²SCAN single point with Bader charges (18 atoms, 441 k-points): 35 s on 4 vCPUs (AMD EPYC)."]}}